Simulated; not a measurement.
{"formula": "In6ReO12", "space_group": "R-3", "property": "effective masses", "method": {"name": "r²SCAN without spin–orbit coupling or phonons, as the bare bands' conductivity masses, averaged over each edge's carriers at 300 K", "program": "The DFT code and BoltzTraP2 26.3.1", "known_error": "We have no test on magnets or on bands as narrow as its electrons' and holes', whose masses depend strongly on the functional, and whose real carriers often hop as small polarons."}, "notes": ["A carrier's mass is the harmonic mean over directions.", "The distance to the next band is the least at one k-point, among the states within 0.1 eV of the edge.", "Spin–orbit coupling on its heavy atoms can change the masses markedly.", "The moments are held in their order, which a real crystal may have lost at 300 K. Another order, even of nearly the same energy, can halve or double a heavy mass.", "The remaining notes are on the crystal's structure and ground state.", "The magnetic orders were compared without spin–orbit coupling, which is strong on Re, and can change which is lowest.", "r²SCAN can choose the wrong magnetic order, or give one to a crystal that really has none."], "caution": "Some of these results are doubtful; see the notes after them.", "values": {"electron_mass_mₑ": 3.9, "electron_masses_by_direction_mₑ": {"in the ab plane": 3.6, "along c": 4.8}, "electron_density_of_states_mass_mₑ": 7.8, "effective_density_of_conduction_states_at_300_K_per_cm3": 5.5e+20, "distance_to_the_next_conduction_band_of_its_spin_eV": 0.0, "hole_mass_mₑ": 13, "hole_masses_by_direction_mₑ": {"in the ab plane": 14, "along c": 11}, "hole_density_of_states_mass_mₑ": 9.7, "effective_density_of_valence_states_at_300_K_per_cm3": 7.6e+20, "distance_to_the_next_valence_band_of_its_spin_eV": 2.15}, "structure": {"cell": {"a": 9.528, "c": 8.928}, "sites": [["In", "18f", 0.0329, 0.2482, 0.645], ["Re", "3a", 0, 0, 0], ["O", "18f", 0.0155, 0.177, 0.8838], ["O", "18f", 0.0198, 0.2185, 0.3943]], "relaxed_in": "r²SCAN", "starting_structure": "a calculated one from the Materials Project"}, "ground_state": {"method": "r²SCAN", "program": "dft", "energy_above_hull_meV_per_atom": 43, "magnetic_order": "antiferromagnetic"}, "notes_on_the_results": {"notes": ["The gap of these bands, 0.45 eV, is well under HSE06's, 1.52, but HSE06 can overstate the gaps of such compounds, so either may be the nearer.", "The real crystal may be a metal, without these band edges.", "The magnetic cell is twice as large as the crystal's primitive cell. That folds the bands, so the next band can be the same one, brought from another wavevector.", "The remaining notes are on the crystal's structure and ground state.", "Without a U, the gap in r²SCAN of a compound with moments on an open d shell can be several times too narrow."]}, "run_times": {"this_property": ["r²SCAN single point with band energies, 6 runs (38 atoms, 80 k-points, spin-polarised): from 16 s (bands at 1 k-point) to 2.7 min (bands at 320 k-points) on 16 vCPUs (AMD EPYC), summing to 9.3 min.", "BoltzTraP2, band interpolation and Boltzmann transport (38 atoms, 12 bands, 314 irreducible k-points): 4 s on 4 vCPUs (AMD EPYC).", "Together these used 2.5 vCPU-hours."]}}